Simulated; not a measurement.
{"formula": "Mn2NiAl", "space_group": "F-43m", "property": "plasma frequency and Fermi velocity", "method": {"name": "r²SCAN", "program": "The DFT code and BoltzTraP2 26.3.1", "known_error": "In our tests on 28 metals, its plasma frequencies missed the measured ones by 13% in the median and were mostly too high, most of all in the magnets Fe and FeSn, at 1.7 and 2.6 times the measured."}, "notes": ["BoltzTraP2 interpolated the bands from 145 irreducible k-points. The sums over the Fermi surface are at 300 K, without spin–orbit coupling. The plasma frequency is Drude's, unscreened. All electrons are taken to have one mean free path λ, which isn't calculated. Correlations that make electrons heavier are left out.", "These are the figures of the magnetic order that is given, and can change much with that order.", "The remaining notes are on the crystal's structure and ground state.", "r²SCAN can give a metal moments that are too large, or that the real one lacks, and can choose the wrong order.", "r²SCAN's large moments on Mn made several metals' volumes over 5% too large in our tests."], "caution": "The crystal's structure or ground state is in some doubt; see the notes after the results.", "values": {"plasma_frequency_eV": 3.94, "rms_fermi_velocity_1e5_m_per_s": 3.98, "resistivity_times_mean_free_path_1e-16_ohm_m2": 13.2, "spin_polarisation_of_current_percent": -58}, "structure": {"cell": {"a": 5.904}, "sites": [["Mn", "4a", 0, 0, 0], ["Mn", "4c", 0.25, 0.25, 0.25], ["Ni", "4b", 0.5, 0.5, 0.5], ["Al", "4d", 0.75, 0.75, 0.75]], "relaxed_in": "r²SCAN", "starting_structure": "a calculated one from the Open Quantum Materials Database"}, "ground_state": {"method": "r²SCAN", "program": "dft", "energy_above_hull_meV_per_atom": 32, "magnetic_order": "ferrimagnetic"}, "notes_on_the_results": {"notes": ["The mean plasma frequency is 1.81 eV for the majority spin and 3.50 eV for the minority spin, which add in squares. In these sums the two spins have 0.22 and 0.27 states per eV and atom, with root-mean-square velocities of 2.73 and 4.75 × 10⁵ m/s. With one relaxation time, the current's spin polarisation is 58%, in favour of the minority spin.", "The remaining notes are on the crystal's structure and ground state.", "Another structure of this formula, one from our own calculations in space group P4/nmm, lies 32 meV per atom below the crystal."]}, "run_times": {"this_property": ["r²SCAN single point with band energies, 3 runs (4 atoms, 16×16×16 k-mesh, spin-polarised): from 26 s (bands at 56 k-points) to 38 s (bands at 320 k-points) on 4 vCPUs (Intel Xeon), summing to 91 s.", "BoltzTraP2, band interpolation and Boltzmann transport, 2 runs (4 atoms, 8 bands): 8 s (145 irreducible k-points) and 10 s (56 irreducible k-points) on 4 vCPUs (AMD EPYC).", "Together these used 7.3 vCPU-minutes."]}}